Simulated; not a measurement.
{"formula": "Sc5Ir6Al", "space_group": "Immm", "property": "orbital make-up of the electronic states", "method": {"name": "r²SCAN, with Löwdin's projections of the states", "program": "our DFT code", "known_error": "In our tests on 61 crystals, our DFT code and VASP agreed within 0.05 eV on a centre and 1 point on a share nine times in ten, but another choice of orbitals often changes a share by 10 to 60% of itself, and typically moves a centre by 0.1 eV, or by 0.3 for an early metal's d and 0.7 for a metal's p."}, "notes": ["Our DFT code projects the states on free atoms' orbitals, made orthogonal by Löwdin's method, and our own script averages over energy, so counts and shares are approximate.", "A shell's centre is the mean energy of the middle 80% of its filled states, over all its element's atoms, and its marks are the means around their 10% and 90% points. Its count includes its share of the bonds, so a formally empty shell has one too.", "Energies are from the Fermi level, and states are counted down to −12 eV, or −17 for Sc 3d and Al 3p. A shell may have gaps between its marks, so its centre is a mean and needn't be a level. Weight in a distant band can pull a mark far out, and the centre too.", "Densities of states are of both spins, and are converged to about 5%, except beside narrow peaks and in dips. Those at the Fermi level are averaged over about 0.1 eV, so beside a steep edge they take in its tail.", "The rest of the states lies in shells that aren't named, such as most elements' outer s, or in no orbital, as between the atoms. Most metals' empty p shells aren't projected on, so their neighbours' counts and shares take in part of that weight.", "The d shell of Sc is wide enough to take in part of the neighbours' states, so its weight in the filled states and at the Fermi level can be too high.", "These states are calculated without spin–orbit coupling, which would split Ir 5d."], "values": {"filled_shells": {"Sc 3d": {"electrons_per_atom": 1.9, "centre_eV": -3.2, "lower_mark_eV": -5.2, "upper_mark_eV": -1.0}, "Ir 5d": {"electrons_per_atom": 8.1, "centre_eV": -3.28, "lower_mark_eV": -4.8, "upper_mark_eV": -1.9}, "Al 3p": {"electrons_per_atom": 2.3, "centre_eV": -4.26, "lower_mark_eV": -6.4, "upper_mark_eV": -1.1}}, "states_at_the_fermi_level_per_eV_per_atom": 0.1, "mean_states_per_eV_per_atom_in_ranges_from_the_fermi_level": {"−1.5 to 0 eV": 0.29, "−0.3 to 0 eV": 0.086, "0 to 0.3 eV": 0.17, "0 to 1.5 eV": 0.59}, "shares_at_the_fermi_level_percent": {"Ir 5d": 55, "Sc 3d": 14, "Al 3p": 11, "the rest": 20}, "states_at_the_fermi_level_per_eV_per_atom_of_its_element": {"Sc 3d": 0.036, "Ir 5d": 0.12, "Al 3p": 0.13}}, "structure": {"cell": {"a": 4.49, "b": 6.352, "c": 13.474}, "sites": [["Sc", "2a", 0, 0, 0], ["Sc", "4i", 0, 0, 0.3359], ["Sc", "4j", 0.5, 0, 0.1669], ["Ir", "4h", 0, 0.2445, 0.5], ["Ir", "8l", 0, 0.2534, 0.1643], ["Al", "2d", 0.5, 0, 0.5]], "relaxed_in": "r²SCAN", "starting_structure": "a calculated one from the Alexandria database"}, "ground_state": {"method": "r²SCAN", "program": "our DFT code", "energy_above_hull_meV_per_atom": 17, "magnetic_order": "none"}, "notes_on_the_results": {"notes": ["Within 1.5 eV of the Fermi level the density of states, per eV and atom and averaged over about 0.1 eV, is highest (0.85) at the upper end of that range. Within 1.5 eV of the Fermi level it is lowest (0.079) at −0.10 eV.", "The remaining notes are on the crystal's structure and ground state.", "Spin–orbit coupling takes the ground state's density of states at the Fermi level from 0.10 to 0.08 per eV per atom."]}, "run_times": {"this_property": ["Our DFT code, r²SCAN single point with density of states (12 atoms, 8×8×8 k-mesh, 16×16×16 k-mesh for the density of states): 61 s on 16 vCPUs (AMD EPYC)."]}}